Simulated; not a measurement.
{"formula": "MgMn2AlGe2", "space_group": "P4mm", "property": "altermagnetism and spin splitting", "method": {"name": "r²SCAN", "program": "The DFT code and BoltzTraP2 26.3.1", "known_error": "Its classing of a given order agreed with a second analysis for all 137 antiferromagnets in our tests, and r²SCAN overstated the largest splitting by 40% in the one metal that we set against photoemission (Yang et al., arXiv:2405.12575)."}, "notes": ["In the calculated order, spins are opposed in all of the Mn–Mn pairs at 2.82 Å and in none at 3.99 Å. The real crystal's pattern can be another.", "The remaining notes are on the crystal's structure and ground state.", "r²SCAN can give a metal moments that are too large, or that the real one lacks, and can choose the wrong order.", "r²SCAN's large moments on Mn made several metals' volumes over 5% too large in our tests."], "structure": {"cell": {"a": 3.994, "c": 6.269}, "sites": [["Mg", "1a", 0, 0, 0], ["Mn", "2c", 0.5, 0, 0.3301], ["Al", "1b", 0.5, 0.5, 0.6461], ["Ge", "1a", 0, 0, 0.5843], ["Ge", "1b", 0.5, 0.5, 0.0661]], "relaxed_in": "r²SCAN", "starting_structure": "a calculated one from the Open Quantum Materials Database"}, "values": {"is_altermagnet": true, "largest_spin_moment_within_a_sphere_μB": 3.46, "wave_type": "d", "mean_splitting_in_the_top_1_eV_of_filled_states_eV": 0.181, "mean_splitting_in_the_bottom_1_eV_of_empty_states_eV": 0.15, "largest_splitting_in_those_filled_states_eV": 1.092, "largest_spin_polarisation_of_a_current_percent": 15, "is_clearly_below_other_sorts_of_order": null, "best_other_order_less_best_altermagnet_meV_per_magnetic_atom": 25}, "ground_state": {"method": "r²SCAN", "program": "dft", "energy_above_hull_meV_per_atom": 59, "magnetic_order": "antiferromagnetic"}, "notes_on_the_results": {"notes": ["It is an altermagnet, of d-wave type. No translation or inversion takes one spin's atoms to the other's, but a fourfold rotation does. So the two spins' bands are split, with a sign that changes across two surfaces through Γ. Of the orders that were searched, the best that isn't an altermagnet lies 32 meV per Mn higher. That compares the best order of each sort on the structure and k-points of the search's rougher runs, and so leaves out what each gains by relaxing. The two oppose about the same shares of the near pairs of spins, so a list of orders by those shares may show them as one. An order that alternates from cell to cell is no altermagnet. For each of the 5 distinct ways to double the cell, the one that is most like this order was also run, with no atom moved from this order's own relaxed structure. The lowest of those, which alternates across the (100) planes, lies 25 meV per Mn higher. The energy that is given for the best other order counts the lowest of the doubled cells too.", "The splittings leave out spin–orbit coupling, and are between each band and the same band of the other spin at its k-point. A mean splitting is over a mesh of 1,009 k-points that is skewed to keep off the planes where symmetry allows no splitting. The largest splitting found in the top 1 eV of the filled states is 1.09 eV, between −1.09 and 0.00 eV from the Fermi level, at a point near k = (0.5, 0.25, 0). Bands are paired in order of energy, which understates a splitting where they cross. By BoltzTraP2, at 300 K and with one relaxation time for both spins, a current is polarised by up to 15%, one way along [0 1 0] and the other way along [1 0 0]. Here k is in the reciprocal axes of the conventional cell."]}, "run_times": {"this_property": ["r²SCAN single point with band energies (6 atoms, 968 k-points, bands at 504 k-points, spin-polarised): 19 s on 16 vCPUs (AMD EPYC).", "BoltzTraP2, band interpolation and Boltzmann transport for one spin (6 atoms, 5 bands, 340 irreducible k-points): 3 s on 16 vCPUs (AMD EPYC).", "r²SCAN single point, 2 runs (spin-polarised): 25 s (6 atoms, 512 k-points) and 33 s (12 atoms, 256 k-points) on 4 vCPUs (AMD EPYC).", "r²SCAN single point, 4 runs (12 atoms, 256 k-points, spin-polarised): 18 to 23 s each on 16 vCPUs (AMD EPYC), summing to 80 s.", "Together these used 31 vCPU-minutes."]}}